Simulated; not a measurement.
{"fragment": "SiBrI2", "formula": "SiBrI2", "face": "tetragonal MoSi₂(110)", "about": "Part of a network of reactions for the thermal atomic layer deposition of MoSi2 on itself. The slab was cut from the crystal at rev-vdW-DF2's lattice (a = 3.215, c = 7.867 Å), and is 6.8 Å thick, with its lowest 50% of atoms held and Mo and Si outermost. In rev-vdW-DF2 its surface energy is 8% above that of the lowest face that was tried, (112), at chemical potentials midway between those of the film's equilibria with its two neighbouring solids. In rev-vdW-DF2's tests of this slab with Cl, CO and an adatom, a finer k-mesh than the energies' moved an energy of adsorption by up to 0.005 eV (0.2%), a wider cell (where the site was the same) by 0.007 eV (0.3%), and more held layers by 0.04 eV (2.1%), where the percentages are of those energies' mean size. The film is taken to be this form of the crystal, though it may grow in another, or be amorphous.", "method": "Plane-wave PAW DFT. rev-vdW-DF2 made the structures and vibrations, from starts that learned potentials proposed, and r²SCAN+rVV10, optB88-vdW and RPBE are single points on those structures. optB88-vdW is close kin to rev-vdW-DF2, so their agreement shows little, and RPBE has no dispersion, so it binds large fragments too weakly. A star marks what is adsorbed. Each fragment is alone in its cell on a clean face, where a film that grows is crowded and rough. Energies are electronic, with no zero-point energy unless they say so. The slab is Mo28Si56, with its lowest 42 atoms held, in a cell of 1.25 nm² by 25 Å, with a dipole correction. Its k-mesh is 2×2 shifted for structures and 3×3 for energies, which are extrapolated from a Gaussian smearing of 0.2 eV. Each energy had a search for lower electronic states. rev-vdW-DF2's also tested for a magnet, and the other methods have spin only where it found one. Free molecules and solids were relaxed in rev-vdW-DF2 too, in cells and meshes of their own, and each method has one cutoff for them and the slab. Atoms count as bonded within 1.22 times the sum of their covalent radii plus 0.1 Å, and hollows of different stacking aren't told apart. Wavenumbers are with the slab held still, so by the reduced mass the stretch of a bond to one of its atoms is too low, by up to about half where that atom is much the lighter.", "search": "The learned potential PET-MAD relaxed 112 starts, which were made by docking it at random sites. It then tried 64 changes to the lowest. Another learned potential relaxed 144 more starts. DFT relaxed 5 of the proposed structures.", "known_errors": ["Against 9 binding energies of H, O and small molecules on Ru, Rh and Ir, derived from measurements, the mean absolute error was 0.33 eV (29% of the mean size) in rev-vdW-DF2, 0.49 (43%) in r²SCAN+rVV10, 0.33 (29%) in optB88-vdW and 0.29 (25%) in RPBE. In rev-vdW-DF2, all of them were too strong. RPBE's error is mostly that of NH₃ and two alkanes, which it binds too weakly or not at all. In rev-vdW-DF2, 7 differences between them of over 0.2 eV (0.61 on average) were 25% off, and 100% had the right sign. So rev-vdW-DF2 missed our pass mark (0.2 eV and 25%, with differences under 50% off and 85% right in sign). Trends between faces are barely tested. No measured case had a halogen, a precursor or a large ligand, or was on Mo or a compound.", "A random 75 early fragments were searched again, about three times as hard and from another seed. In rev-vdW-DF2 that found a state over 0.1 eV lower (3% of a mean formation energy) in 6 of them, by at most 0.8 eV. The larger ones among them had had about 50 to 65 starts on PET-MAD, where later ones have 112."], "first_starts_that_became_something_else_on_PET-MAD": {"SiBrI* + I*": 9, "SiI* + Br* + I*": 4, "Br* + 2 I* + Si*": 4, "SiI2* + Br*": 2}, "formation_energy_eV": {"reaction": "HBr(g) + SiH4(g) + 2 HI(g) → SiBrI2* + 3.5 H2(g)", "rev-vdW-DF2": -4.97, "r²SCAN+rVV10": -4.93, "optB88-vdW": -4.97, "RPBE": -3.38, "range": "1.59 eV, 35% of their mean size (0.04 eV without RPBE)", "signs": "agree"}, "in_rev-vdW-DF2": {"bonded": "Si to 1 Mo and 1 Si; I to 1 Mo (×2)", "bonds_to_the_slab_Å": {"Si2–Mo(s)": [2.47], "Si2–Si(s)": [2.83], "I3–Mo(s)": [2.87], "I4–Mo(s)": [2.86]}, "own_bonds_Å": {"Br1–Si2": 2.27, "Si2–I3": 2.86, "Si2–I4": 2.81}, "bader_charge_e": -0.49, "bader_charges_e": {"Br1": -0.63, "Si2": 0.81, "I3": -0.34, "I4": -0.34}, "work_function_eV": {"clean": 4.45, "with_it": 4.85}, "d_band_centre_of_the_bonded_atoms_when_clean_eV": -0.11, "largest_move_of_a_slab_atom_Å": 0.17, "wavenumbers_cm-1": "35 37 43 57 71 87 103 104 113 159 213 414", "poses_and_their_eV_above_it_on_the_structures_mesh": [["Si to 1 Mo and 1 Si; I to 1 Mo (×2)", 0.0], ["Si to 1 Mo and 1 Si; I to 1 Mo (×2)", 0.02], ["Br to 1 Mo; Si to 1 Mo and 1 Si; I to 1 Mo", 0.25], ["Br to 1 Mo; Si to 1 Si; I to 1 Mo (×2)", 0.38]], "structure_Å": "Br1 0.00 0.00 4.28; Si2 -0.60 -0.71 2.21; I3 -3.40 -0.99 2.69; I4 -0.44 -3.47 2.69; Si(s) -1.68 -1.83 -0.16; Mo(s) 0.00 0.11 -0.04; Mo(s) -4.19 -1.27 -0.05; Mo(s) -0.77 -4.22 -0.05"}, "doubts": ["Some of these results are doubtful; see the notes after them."], "notes_on_the_results": {"doubts": ["In DFT 1 of its 5 starts didn't stay whole, and the lowest of those became SiBrI* + I*, so this minimum may be a high and short-lived one, whose energy is no guide to how strongly the face binds it."]}, "run_times": ["a search for a fragment's poses with the learned potential PET-MAD (88 atoms): 482 s on 16 vCPUs (Intel Xeon).", "relaxations with a learned potential, and not DFT (88 atoms): 9 s on one shared H100.", "rev-vdW-DF2 relaxation of a slab, 6 runs (84 to 88 atoms): 23 to 128 s each on 16 vCPUs (AMD EPYC, Intel Xeon).", "rev-vdW-DF2 single point on a slab, with a search for lower electronic states, 3 runs (84 to 88 atoms): 23 to 559 s each on 16 vCPUs (AMD EPYC, Intel Xeon).", "r²SCAN+rVV10 single point on a slab, with a search for lower electronic states, 2 runs (84 to 88 atoms): 89 to 133 s each on 16 vCPUs (AMD EPYC).", "optB88-vdW single point on a slab, with a search for lower electronic states, 2 runs (84 to 88 atoms): 34 to 314 s each on 16 vCPUs (AMD EPYC, Intel Xeon).", "RPBE single point on a slab, with a search for lower electronic states, 2 runs (84 to 88 atoms): 37 s each on 16 vCPUs (AMD EPYC, Intel Xeon).", "rev-vdW-DF2 force constants of an adsorbate by finite differences in the DFT code (88 atoms): 402 s on 16 vCPUs (AMD EPYC)."]}